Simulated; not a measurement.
{"material": "amorphous C₅₈H₄₂ at 1.477 g/cm³", "nominal_atomic_percent": {"C": 58.0, "H": 42.0}, "how_its_cells_were_made": "Learned potentials (NEPs) cooled 6 melts of about 143 atoms (starting temperature 3700 to 4000 K) at 8.1 to 35 K/ps, at the stated density. Of several coolings of each, the amorphous one of lowest energy was annealed by the learned potential PET-MAD. The amorphous ones were 5 from NEP89. VASP, in r²SCAN+rVV10 without spin, then relaxed each glass's atoms at 0 K. Springs hindered gas molecules from forming while it was hot. The density is an input. So fast a quench leaves far more dangling bonds than a real film has, and the composition may really crystallise or unmix.", "remarks": ["Some of these results are doubtful; see the notes after them."], "cell": "Number 2 of 5. One cell's values scatter about the glass's.", "atoms_in_the_cell": {"C": 83, "H": 60}, "structure": {"method": "A learned potential's quench, last relaxed in r²SCAN+rVV10 by our DFT code.", "cubic_cell_side_angstrom": 10.593, "positions_angstrom": {"C": [[1.34, 2.11, 0.5], [2.17, 9.12, 8.96], [2.07, 9.24, 4.63], [1.97, 3.38, 9.1], [6.02, 7.85, 8.28], [4.34, 0.26, 4.79], [4.0, 7.32, 7.03], [0.95, 10.19, 1.72], [6.43, 1.92, 2.23], [5.24, 0.87, 8.81], [6.22, 4.73, 6.53], [4.68, 6.47, 2.63], [2.52, 10.37, 6.86], [8.67, 0.7, 5.56], [9.74, 7.2, 6.01], [1.47, 7.69, 0.07], [5.91, 7.1, 3.29], [2.04, 4.61, 6.97], [5.47, 9.2, 6.29], [8.77, 7.13, 5.01], [3.86, 2.51, 3.0], [0.67, 0.76, 2.4], [7.62, 6.35, 5.14], [9.27, 1.6, 4.67], [3.88, 1.41, 1.98], [6.72, 4.06, 10.32], [8.28, 4.66, 8.4], [9.31, 9.13, 9.68], [6.45, 3.34, 5.91], [2.16, 4.6, 8.38], [0.8, 2.91, 4.24], [0.46, 7.8, 5.72], [0.83, 2.04, 1.86], [9.52, 6.46, 7.18], [7.57, 9.47, 7.47], [2.2, 10.3, 8.26], [6.74, 0.54, 4.18], [8.56, 5.67, 1.95], [5.91, 4.5, 8.0], [7.38, 1.39, 3.24], [2.3, 2.21, 6.97], [7.16, 8.61, 8.48], [7.93, 8.54, 9.77], [2.59, 1.02, 6.26], [4.36, 9.7, 5.61], [0.57, 3.17, 2.78], [6.61, 8.08, 2.41], [4.69, 3.99, 8.35], [2.05, 2.16, 8.36], [1.68, 3.32, 10.47], [9.17, 2.48, 9.3], [6.83, 5.99, 3.87], [0.02, 4.39, 2.59], [1.56, 0.88, 10.37], [2.19, 3.41, 6.27], [0.08, 5.86, 0.63], [9.32, 3.81, 8.65], [8.63, 1.88, 3.45], [1.48, 5.72, 6.26], [7.41, 5.63, 6.32], [6.96, 4.47, 8.91], [3.25, 1.18, 4.97], [9.81, 4.95, 1.44], [2.15, 3.36, 4.77], [0.62, 7.04, 1.02], [5.18, 8.1, 7.2], [1.73, 9.0, 10.3], [10.51, 2.25, 5.04], [1.65, 7.07, 6.21], [5.1, 1.51, 2.8], [2.89, 7.81, 6.43], [7.4, 0.11, 5.36], [5.35, 0.62, 3.93], [6.3, 8.39, 1.15], [7.17, 9.28, 0.33], [8.4, 5.66, 7.31], [1.41, 10.21, 0.42], [2.94, 9.22, 5.91], [7.9, 5.3, 3.05], [6.8, 9.79, 6.35], [0.66, 8.88, 4.95], [1.94, 0.93, 9.0], [3.13, 2.33, 4.24]], "H": [[9.53, 4.13, 0.78], [7.28, 2.84, 6.4], [4.81, 1.27, 7.89], [7.64, 3.98, 0.29], [3.98, 3.52, 2.63], [9.89, 1.78, 8.87], [10.27, 6.45, 7.96], [4.95, 5.82, 1.8], [4.09, 3.57, 7.57], [10.26, 4.01, 8.15], [5.44, 7.94, 0.66], [0.31, 5.52, 10.22], [5.75, 7.07, 8.98], [2.11, 10.2, 4.14], [8.17, 2.07, 9.15], [6.67, 3.4, 4.84], [3.99, 1.73, 0.95], [8.99, 7.58, 4.04], [2.07, 5.54, 8.91], [6.58, 1.47, 1.24], [9.36, 2.45, 10.38], [0.18, 2.14, 6.08], [8.26, 6.53, 1.38], [9.27, 10.22, 9.53], [6.09, 4.79, 0.25], [4.72, 1.31, 9.66], [4.13, 5.88, 3.37], [8.28, 4.43, 3.58], [6.55, 3.0, 2.12], [3.98, 6.35, 7.53], [0.34, 0.67, 3.42], [8.53, 9.93, 7.58], [4.0, 7.23, 2.25], [10.59, 5.03, 3.47], [4.49, 3.66, 9.36], [0.36, 7.46, 1.99], [2.51, 8.51, 3.93], [1.79, 6.99, 9.9], [6.59, 10.1, 10.48], [3.23, 0.56, 2.14], [8.01, 7.48, 10.05], [9.82, 8.96, 0.03], [9.04, 2.57, 2.75], [2.4, 8.2, 8.46], [6.13, 5.21, 4.17], [9.91, 8.7, 8.88], [9.22, 0.51, 6.47], [0.85, 9.25, 2.25], [5.34, 5.18, 6.07], [10.43, 9.48, 4.58], [7.48, 8.57, 2.85], [0.61, 5.38, 5.7], [2.39, 4.34, 4.34], [7.92, 9.74, 0.98], [5.12, 10.38, 8.83], [5.55, 7.65, 4.17], [6.3, 1.13, 8.85], [6.2, 3.1, 10.37], [1.67, 4.22, 0.46], [5.56, 2.71, 6.03]]}}, "density": {"method": "It's an input.", "g_per_cm3": 1.48}, "pressure": {"method": "The static pressure at that density, in r²SCAN+rVV10 by our DFT code.", "known_error": "It was within 1.5 GPa of VASP's in 19 films. It depends on the quench, and isn't a prediction of a deposited film's stress.", "gpa": 1.8}, "thermal_conductivity": {"method": "Calculated by the harmonic theory of Allen and Feldman, in r²SCAN+rVV10 without spin, by our plane-wave PAW DFT code. That relaxed the cell's atoms again at its volume, to 0.003 eV/Å, and found its force constants by perturbation theory, at 500 eV and the k-point (¼, ¼, ¼). They were interpolated to 4×4×4 wavevectors. The long-ranged forces of the Born charges are left out in this cell, where the filled and empty levels at that k-point, which may be a defect's, lie within 0.5 eV, and the levels there are smeared by 0.05 eV. A mode's diffusivity sums its couplings to the others by the heat flux, and we gave that sum's delta function a Gaussian's standard deviation of 2.4 meV, which is four spacings of the lower half of the modes. The modes have Bose–Einstein statistics, and the structure is frozen at every temperature. Anharmonicity, the long free paths of sound waves, any electrons' heat and a film's interfaces are left out.", "known_error": "It failed its check, and can read far too low. For 17 films of silicon nitride, silicon and carbon at room temperature, it gave a median 0.7 of the measured value, and 0.4 to 1.0 for eight in ten. It told them apart no better than one constant does. Hydrogenated silicon came out at a third of the measured value, and a bulk diamond-like carbon at under a tenth. Three carbon films read 0.8 to 1.5 at room temperature, and 0.4 to 0.9 at 100 K.", "cautions": ["Some of these results are doubtful; see the notes after them."], "at_300_k_w_per_m_k": 0.691, "along_x_y_and_z_at_300_k_w_per_m_k": [0.815, 0.65, 0.609], "by_temperature_w_per_m_k": {"100 K": 0.307, "150 K": 0.43, "200 K": 0.534, "250 K": 0.62, "300 K": 0.691, "400 K": 0.799, "500 K": 0.873, "600 K": 0.924}, "notes_on_the_results": {"cautions": ["In this cell, some interpolated modes away from Γ are imaginary, and are left out.", "In this cell, halving or doubling the Gaussian changes the value at 100 K by 28%."]}}, "notes_on_the_results": {"remarks": ["1 of the 6 melts ended with crystallites or stacked layers, and is left out.", "The cells together hold free molecules, which a real film might lose: 1 C2H4, 4 CH4."]}, "run_times": ["r²SCAN+rVV10 relaxation, perturbation theory and Allen–Feldman sums in our DFT code (143 atoms): 712 s on 16 vCPUs (AMD EPYC)."]}